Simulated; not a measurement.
{"material": "A free film of polar orthorhombic (Pca2₁) Hf0.5Zr0.5O2 with (111) faces, 5 layers of cations thick, at its crystal's own lattice, with 5 × (H2O taken up) on each face of the cell", "series": ["A free film of polar orthorhombic (Pca2₁) Hf0.5Zr0.5O2 with (111) faces, 5 layers of cations thick, at its crystal's own lattice, with both faces ended alike. What changes is the ending.", "A free film of a compound in the phase polar orthorhombic (Pca2₁) with (111) faces, 5 layers of cations thick, at its crystal's own lattice, with 5 × (H2O taken up) on each face of the cell. What changes is the compound.", "A free film of Hf0.5Zr0.5O2 with faces that come from the fluorite cube's {111}, 5 layers of cations thick, at its crystal's own lattice, with 5 × (H2O taken up) on each face of the cell. What changes is the phase and its face.", "A free film of polar orthorhombic (Pca2₁) Hf0.5Zr0.5O2 with (111) faces, 5 layers of cations thick, at its crystal's own lattice, with n × (H2O taken up) on each face of the cell. What changes is the number n."], "method": "Plane-wave PAW DFT in VASP 6.6.1, with static nuclei and a 600 eV cutoff, on a neutral periodic film of Zr10Hf10O50H20 with 14 Å of vacuum and a dipole correction. It was cut from the crystal's r²SCAN+rVV10 structure (indexed on a cell of 5.248, 5.039 and 5.061 Å at 90.0°, 90.2° and 90.0°), with a face of 7.142 × 7.275 Å at 60.9°. Hf and Zr fill alternate planes, which cross the film. Energies are on a 1×2 k-mesh that is shifted off Γ. Levels are on a 2×2 one with Γ, which can miss a band's edge, and so are HSE06's energies, as differences from r²SCAN+rVV10's. One-shot HSE06 is HSE06's energy and levels on r²SCAN+rVV10's orbitals, without self-consistency. There is no vibrational energy, substrate or electrode. The learned potential PET-MAD, with an electrostatic term of ours, relaxed 1899 arrangements of a face on 1 cut of the crystal, with the inside held, and then 48 whole films. It also relaxed 4 starts made from the forms that like films take at another thickness or strain, in a smaller cell or in a like compound, or from its own with Hf and Zr exchanged. With steps from PET-MAD, r²SCAN+rVV10 relaxed 7 structures, and this is the lowest that keeps the phase. The others ended +0.03, +0.04, +0.05, +0.07, +0.10 and +0.13 eV from it. No larger cell was searched, and no other phase unless this film or a like one fell into it. Every atom was free, with no symmetry. The other functionals' values are single points on that structure and on its crystal's. By our own marks, a film keeps its phase if at most a twentieth of its middle layers' bonds break, as few are new, and as vectors they lie within 0.35 Å of the crystal's on average. A bond that moves by over 1.2 Å counts as broken.", "known_errors": ["r²SCAN+rVV10's adsorption energies of water, with no vibrations, against 10 heats measured on oxides' powders: 39% off on average (our mark is 25%), and 10 are too large in size; the changes between them are 59% off (mark 50%), and 26 of 33 go the right way. This missed our marks.", "r²SCAN+rVV10's adsorption energies of water and ammonia, with no vibrations, against 6 from thermal desorption off single faces of TiO2 and MgO: 24% off on average (our mark is 25%), and 5 are too large in size; the changes between them are 40% off (mark 50%), and 6 of 6 go the right way. This met our marks.", "r²SCAN+rVV10's surface energies with water, against 7 measured on powders: 62% off on average (our mark is 25%), and 0 are too large in size; the changes between them are 92% off (mark 50%), and 13 of 17 go the right way. This missed our marks.", "The crystals' ionisation energies in HSE06, one-shot or self-consistent, against 9 from photoemission on oxides and GaN: 7% off on average (our mark is 10%), and 3 are too large in size; the changes between them are 71% off (mark 50%), and 24 of 27 go the right way. This missed our marks.", "A search with twice the effort, from another seed, found a lower form, by over 0.02 J/m², in 3 of 34 films with an ending or moved ions that keep their phase. The largest gain was 0.09 J/m², or 8% of their mean surface energy.", "The records give the forms so found, but a film with no such start may have missed as much.", "With hydrogen on the faces, the levels depend on which of several nearly tied arrangements is lowest. In 33 of our first 94 watered films with several forms, those within 0.1 eV of each other differed by over 0.5 eV in the vacuum's step, and by up to 1.9 eV, or 30% of an ionisation energy.", "In PBEsol, Quantum ESPRESSO's energies for each area differ from VASP's by 1.1% on average, in 82 of our bare films.", "On average over the 306 of our bare Hf0.5Zr0.5O2 films that had both, one-shot HSE06 differs from self-consistent HSE06 by 0.2% in the energy for each area, +0.05 eV (+0.6%) in the ionisation energy and +0.13 eV (+2.4%) in the gap."], "doubts": ["Some of these results are doubtful; see the notes after them."], "thickness_at_the_crystal's_density_nm": 1.47, "r²SCAN+rVV10_phase": "Of the 53 bonds that its middle has as cut, it has broken 0, and it has made 0 new. As vectors they lie 0.12 Å from the crystal's. The coordination there is 6.6. So it keeps its phase.", "energies": {"about": "The film's energy over that of its crystal and the gases, for the area of its two faces, so it's their mean. The cell takes up 10 H2O, as free molecules at 0 K.", "excess_energy_J_per_m2": {"r²SCAN+rVV10": -0.437, "r²SCAN": -0.437, "PBEsol": -0.517, "LDA": -0.95, "one-shot HSE06": -0.27}, "the_compound's_usual_phase": "monoclinic (P2₁/c)", "the_film's_energy_over_that_phase's_crystal_and_the_gases_meV_per_cation": {"r²SCAN+rVV10": -85.0, "r²SCAN": -69.3, "PBEsol": -91.3, "LDA": -225.9, "one-shot HSE06": -10.3}, "its_own_crystal's_part_of_that_meV_per_cation": {"r²SCAN+rVV10": 38.7, "r²SCAN": 54.6, "PBEsol": 55.2, "LDA": 43.3, "one-shot HSE06": 66.1}, "coverage": "11.02 × (H2O taken up) per nm²", "energy_of_the_change_from_the_bare_film_eV": {"for": "each (H2O taken up)", "r²SCAN+rVV10": -1.189, "r²SCAN": -1.049, "PBEsol": -1.058, "LDA": -1.439, "one-shot HSE06": -0.887, "methods_agree_on_the_sign": "yes"}}, "r²SCAN+rVV10_stress": {"about": "The film's stress beyond its crystal's, as the mean of its two faces. It's positive where a face would shrink, and x is along the cell's first axis.", "excess_stress_N_per_m": {"xx": -1.21, "yy": -0.15, "xy": -0.34}}, "r²SCAN+rVV10_polarisation": {"the_crystal's_bound_charge_by_formal_charges": "0.87 e on each face of the cell (31 μC/cm²), positive on the bottom", "cations'_mean_shift_against_the_anions_along_x_y_and_the_normal_A": {"in_the_crystal": [0.204, -0.127, -0.16], "in_the_film's_middle": [0.195, -0.105, -0.055]}, "about_that_shift": "The film's is the crystal's, plus the mean change in each middle cation's offset from the centre of the 8 anions that are its nearest in the unstrained crystal. ", "that_shift_in_the_middle_along_the_crystal's_as_percent_of_it": 74}, "levels_eV": {"the_top's_vacuum_over_the_bottom's": {"r²SCAN+rVV10": 2.61, "r²SCAN": 2.61, "PBEsol": 2.41, "LDA": 2.43}, "about_the_edges": "Against the vacuum beside each face. The film's own edges are its last filled and first empty levels, wherever in the film they lie. The crystal's edges are those of the bulk, placed by the mean potential at the middle layers' cations, so they leave out surface states and confinement.", "the_film's_own_edges": {"r²SCAN+rVV10": {"top": {"ionisation_energy": 6.61, "electron_affinity": 3.28}, "bottom": {"ionisation_energy": 4.01, "electron_affinity": 0.68}, "gap": 3.33}, "one-shot HSE06": {"top": {"ionisation_energy": 7.4, "electron_affinity": 3.27}, "bottom": {"ionisation_energy": 4.79, "electron_affinity": 0.67}, "gap": 4.13}}, "the_crystal's_edges": {"r²SCAN+rVV10": {"top": {"ionisation_energy": 7.21, "electron_affinity": 2.66}, "bottom": {"ionisation_energy": 4.6, "electron_affinity": 0.05}, "gap": 4.55}, "one-shot HSE06": {"top": {"ionisation_energy": 7.96, "electron_affinity": 2.18}, "bottom": {"ionisation_energy": 5.35, "electron_affinity": -0.43}, "gap": 5.78}}, "change_in_the_crystal's_ionisation_energy_from_the_bare_film_as_the_faces'_mean": {"r²SCAN+rVV10": -1.41, "one-shot HSE06": -1.41, "methods_agree_on_the_sign": "yes"}}, "r²SCAN+rVV10_structure": {"about": "Coordinations are Hoppe's effective ones, with their weighted bond lengths. An anion's charge is Bader's, with its hydrogens'. A face's anions are those down to 1.2 Å under its outer layer of cations.", "space_group_within_0.05_A": "P1", "its_cut_leaves_two_like_faces": false, "the_crystal": {"coordination": 6.8, "bond_A": 2.139, "bader_charge_e": 2.67, "anions": ["4 O on 3 cations at 2.11 Å, -1.33 e", "4 O on 4 cations at 2.18 Å, -1.35 e"]}, "layers_of_cations_from_the_top": {"coordination": [6.6, 6.6, 6.6, 6.5, 6.5], "bond_A": [2.135, 2.129, 2.13, 2.13, 2.129], "bader_charge_e": [2.68, 2.67, 2.67, 2.67, 2.67]}, "spacings_between_them_A": [2.965, 2.965, 2.969, 2.973], "their_changes_from_the_crystal's_percent": [0.6, 0.6, 0.7, 0.8], "each_face's_anions_and_any_foreign_ones_inside": {"top": ["4 O on 3 cations at 2.11 Å, -1.32 e", "2 O on 4 cations at 2.18 Å, -1.34 e", "2 OH on 1 cation at 2.08 Å, -0.67 e", "2 OH on 2 cations at 2.15 Å, -0.69 e", "2 OH2 on 0 cations, +0.00 e", "1 OH2 on 1 cation at 2.24 Å, +0.01 e"], "bottom": ["4 O on 3 cations at 2.11 Å, -1.32 e", "2 O on 4 cations at 2.19 Å, -1.34 e", "2 OH on 1 cation at 2.17 Å, -0.70 e", "1 OH on 2 cations at 2.20 Å, -0.71 e", "1 OH on 3 cations at 2.30 Å, -0.70 e", "1 OH2 on 0 cations, -0.02 e", "2 OH2 on 1 cation at 2.36 Å, -0.02 e"]}, "cell_A": [[7.142, 0.0, 0.0], [3.541, 6.355, 0.0], [0.0, 0.0, 34.8]], "fractional_positions": {"H": "0.7186 0.3369 0.7988; 0.6251 0.3920 0.7566; 0.5299 0.8202 0.7558; 0.9229 0.0947 0.7535; 0.1744 0.9488 0.7491; 0.3744 0.0542 0.7484; 0.8500 0.5135 0.7465; 0.2964 0.5999 0.7384; 0.3319 0.3244 0.7187; 0.7755 0.8469 0.7149; 0.7379 0.9139 0.2720; 0.0746 0.0641 0.2710; 0.5968 0.4512 0.2672; 0.4343 0.8055 0.2660; 0.8341 0.5164 0.2646; 0.0473 0.5275 0.2613; 0.2784 0.5813 0.2544; 0.7420 0.2233 0.2486; 0.0402 0.8834 0.2336; 0.0288 0.0474 0.2012", "O": "0.7610 0.3318 0.7724; 0.4027 0.9395 0.7660; 0.0344 0.9710 0.7393; 0.4290 0.4875 0.7283; 0.8607 0.6008 0.7264; 0.2673 0.2467 0.7057; 0.7276 0.9675 0.6968; 0.3172 0.8566 0.6851; 0.7973 0.3103 0.6838; 0.1308 0.6471 0.6690; 0.6748 0.6778 0.6511; 0.1283 0.1849 0.6429; 0.5070 0.2640 0.6404; 0.9237 0.9586 0.6185; 0.4031 0.6394 0.6083; 0.9814 0.5402 0.6033; 0.4676 0.9886 0.6017; 0.7986 0.3352 0.5834; 0.3307 0.3519 0.5659; 0.7831 0.8702 0.5579; 0.1730 0.9519 0.5549; 0.5859 0.6421 0.5317; 0.0578 0.3289 0.5226; 0.6419 0.2267 0.5197; 0.1308 0.6747 0.5190; 0.4574 0.0218 0.4984; 0.9883 0.0355 0.4804; 0.4409 0.5525 0.4723; 0.8346 0.6375 0.4697; 0.2440 0.3272 0.4468; 0.7156 0.0152 0.4376; 0.2979 0.9140 0.4343; 0.7917 0.3592 0.4335; 0.1158 0.7069 0.4142; 0.6460 0.7221 0.3959; 0.1010 0.2383 0.3867; 0.4982 0.3222 0.3848; 0.9004 0.0043 0.3601; 0.3633 0.7169 0.3527; 0.9568 0.6041 0.3496; 0.4508 0.0455 0.3476; 0.7695 0.3992 0.3311; 0.3048 0.4106 0.3144; 0.7634 0.9161 0.2992; 0.1346 0.0256 0.2967; 0.5606 0.6885 0.2767; 0.9894 0.4300 0.2678; 0.6191 0.3047 0.2656; 0.1353 0.6923 0.2601; 0.9567 0.0337 0.2234", "Hf": "0.9958 0.9904 0.6752; 0.9814 0.4720 0.6742; 0.6623 0.6695 0.5882; 0.6456 0.1650 0.5871; 0.3195 0.3577 0.5039; 0.3046 0.8493 0.5016; 0.9758 0.0406 0.4173; 0.9643 0.5342 0.4167; 0.6348 0.7269 0.3345; 0.6230 0.2206 0.3308", "Zr": "0.4797 0.5316 0.6699; 0.4635 0.0133 0.6630; 0.1379 0.2159 0.5837; 0.1276 0.7053 0.5824; 0.7989 0.8990 0.4992; 0.7875 0.3885 0.4959; 0.4551 0.5845 0.4140; 0.4452 0.0762 0.4112; 0.1161 0.2809 0.3295; 0.1152 0.7485 0.3228"}}, "notes_on_the_results": {"doubts": ["By formal charges, the crystal's polarisation and any moved ions leave over 11 μC/cm² on each face. So its energy and stress include those of the field and the changed polarisation throughout it, and aren't its faces' own.", "Some of its molecules are on no cation, and can turn at little cost, so its levels and the vacuum's step are those of just one of many nearly tied arrangements."]}, "run_times": ["a crystal's r²SCAN+rVV10 relaxation in VASP, with steps from PET-MAD, 2 runs (12 atoms): 255 to 281 s each on 16 vCPUs (AMD EPYC, Intel Xeon).", "a search of the faces with the learned potential PET-MAD, 5 runs (60 to 90 atoms): 336 to 2,369 s each on 16 vCPUs (AMD EPYC).", "a film's r²SCAN+rVV10 relaxation in VASP, with steps from PET-MAD, 3 runs (60 atoms): 711 to 950 s each on 16 vCPUs (AMD EPYC).", "a film's r²SCAN+rVV10 relaxation in VASP, with steps from PET-MAD, 7 runs (90 atoms): 769 to 1,805 s each on 32 vCPUs (AMD EPYC, Intel Xeon).", "relaxations with the learned potential PET-MAD, 3 runs (60 to 90 atoms): 55 to 122 s each on 8 vCPUs (AMD EPYC, Intel Xeon).", "a film's single points in VASP, in r²SCAN+rVV10, r²SCAN, PBEsol and the LDA, with Bader's charges by critic2 (90 atoms): 1,051 s on 32 vCPUs (AMD EPYC).", "a film's one-shot HSE06 single point in VASP, after one in r²SCAN+rVV10 (90 atoms): 1,579 s on 32 vCPUs (AMD EPYC).", "a crystal's single points in VASP, in r²SCAN+rVV10, r²SCAN, PBEsol and the LDA, with Bader's charges by critic2 (12 atoms): 248 s on 8 vCPUs (AMD EPYC).", "a crystal's one-shot HSE06 single point in VASP, after one in r²SCAN+rVV10, 3 runs (12 atoms): 174 to 248 s each on 8 vCPUs (AMD EPYC).", "a crystal's single points in VASP, in r²SCAN+rVV10, r²SCAN, PBEsol and the LDA, with Bader's charges by critic2, 2 runs (12 atoms): 169 to 322 s each on 16 vCPUs (AMD EPYC).", "a film's single points in VASP, in r²SCAN+rVV10, r²SCAN, PBEsol and the LDA, with Bader's charges by critic2 (60 atoms): 1,193 s on 16 vCPUs (AMD EPYC).", "a film's one-shot HSE06 single point in VASP, after one in r²SCAN+rVV10 (60 atoms): 1,183 s on 16 vCPUs (Intel Xeon).", "a molecule's r²SCAN+rVV10 relaxation in VASP, and its single points in the other functionals (3 atoms): 457 s on 16 vCPUs (AMD EPYC)."]}